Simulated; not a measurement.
{"material": "Ba on O-terminated diamond(001)", "family": "contacts to diamond", "design": {"semiconductor": "diamond", "face": "(001)", "contact": "Ba", "termination": "O"}, "name": "Ba on O-terminated diamond(001)", "semiconductor": "diamond", "semiconductor_face": "(001)", "contact": "Ba", "contact_structure": "bcc", "contact_space_group": "Im-3m", "spin": "none, so any magnetic order is left out", "terminating_element": "O", "segregated_element": null, "method": "Periodic cells of alternating semiconductor and contact, each with two interfaces and its own orientation of the contact, which takes the strain. The learned potential PET-MAD chose each cell's endings and arrangement. Our DFT code then relaxed all but the semiconductor's middle in r²SCAN (PAW, 480 eV). A barrier joins r²SCAN's Fermi level to the bulk's HSE06 band edges through the electrostatic potential in that middle, with spin–orbit coupling in the valence edge. It and the interface energy are means of the cell's two interfaces. The interface energy is against the bulk semiconductor and the strained contact, whose strain energy is the learned potential's, at the chemical potentials given, which are in the middle of any range that is left free, and against the pure element for any added atoms. That with no reservoir has each cell at the potentials that favour it least, of those that the two crystals allow. A relaxation has settled once its forces are under 0.12 eV/Å and the next step promises under 0.03 eV, or once they are under 0.35 eV/Å and two steps have gained under 0.03 eV.", "check_against_measurements": {"summary": "This method failed its comparison with measurements on such contacts. Against published hole barriers of 38 contacts on bare or terminated diamond, it was 0.62 eV off (root mean square), and 0.31 eV too high on average. The difference between two contacts or terminations was 0.66 eV off, which ties with the 0.67 eV of predicting none. Compounds and interface energies are unchecked. That comparison came before terminated faces were made to keep their order, and a rerun of most of those cases was no better. The calculated gap is 5.30 eV, against a measured 5.47 (as quoted by Baumann and Nemanich, Journal of Applied Physics 83, 2072, 1998). So these values are this method's, and aren't known to be a real contact's.", "properties": {}}, "notes": ["with one cell, the barrier is that of the arrangement found, and another search could give a different one", "the interface energy includes the added atoms' binding, against their own gas or crystal, so it can be negative", "every interface is clean and at 0 K; the search lets the outer 3 to 4 Å of each crystal mix, which for a reactive metal can take up most or all of the contact, as that may be only 11 Å thick", "the search is short and can miss the lowest arrangement, and the barriers have no image lowering or band bending", "the k-mesh is shifted to leave out the zone's centre, so states at a band's very edge aren't sampled; a negative barrier means that the Fermi level lies in the band, and its size is rough", "VASP supplied the band edges' small steps from the k-mesh to the true extrema, and the spin–orbit shift", "each face has one terminating atom for each of its outer atoms, and the search favoured arrangements that keep that layer on it under the contact"], "electron_barrier_eV": 3.43, "hole_barrier_eV": 1.86, "hse06_band_gap_eV": 5.3, "interface_energy_J_per_m2": -4.13, "interface_energy_with_no_reservoir_J_per_m2": -4.13, "values_are": "means over the cells", "cells_without_a_result": 0, "barrier_standard_error_eV": 0.52, "barrier_standard_error_is": "from the 0.52 eV by which such a contact's cells usually scatter", "chemical_potentials_against_the_elements_eV": {"C": 0.0, "Ba": 0.0}, "cells": [{"contact_face": "(110)", "contact_strains_percent": [5.4, -0.6], "area_angstrom2": 38.0, "formula": "C120Ba10O12", "electron_barrier_eV": 3.43, "hole_barrier_eV": 1.86, "interface_energy_J_per_m2": -4.13, "k_mesh": [6, 4, 1], "largest_force_eV_per_angstrom": 0.202, "relaxation_settled": true, "thickest_mixed_layer_angstrom": 0.0, "contact_atoms": 10, "contact_atoms_over_3.6_angstrom_from_the_semiconductors": 6, "structure_from_the_learned_potential": {"lattice_angstrom": [[5.035, 0.0, 0.0], [0.0, 7.553, 0.0], [1.357, 3.492, 37.607]], "species": ["Ba", "Ba", "O", "O", "O", "O", "O", "O", "C", "C", "C", "C", "C", "C", "C", "C", "C", "C", "C", "C", "C", "C", "C", "C", "C", "C", "C", "C", "C", "C", "C", "C", "C", "C", "C", "C", "C", "C", "C", "C", "C", "C", "C", "C", "C", "C", "C", "C", "C", "C", "C", "C", "C", "C", "C", "C", "C", "C", "C", "C", "C", "C", "C", "C", "C", "C", "C", "C", "C", "C", "C", "C", "C", "C", "C", "C", "C", "C", "C", "C", "C", "C", "C", "C", "C", "C", "C", "C", "C", "C", "C", "C", "C", "C", "C", "C", "C", "C", "C", "C", "C", "C", "C", "C", "C", "C", "C", "C", "C", "C", "C", "C", "C", "C", "C", "C", "C", "C", "C", "C", "C", "C", "C", "C", "C", "C", "C", "C", "O", "O", "O", "O", "O", "O", "Ba", "Ba", "Ba", "Ba", "Ba", "Ba", "Ba", "Ba"], "cartesian_positions_angstrom": [[5.032, 0.208, -11.797], [2.509, 4.848, -11.765], [3.792, 6.208, -10.22], [1.246, 6.209, -10.221], [3.716, 1.39, -10.074], [1.317, 1.391, -10.077], [0.007, 3.732, -9.67], [2.528, 3.722, -9.606], [4.194, 6.272, -8.932], [0.842, 6.271, -8.932], [3.81, 1.282, -8.844], [1.226, 1.282, -8.846], [3.811, 3.768, -8.813], [1.226, 3.766, -8.812], [3.824, 7.542, -8.067], [1.21, 7.543, -8.068], [1.217, 5.041, -8.013], [3.82, 5.042, -8.012], [1.25, 2.52, -7.972], [3.791, 2.522, -7.971], [2.516, 7.53, -7.181], [2.518, 5.062, -7.155], [0.0, 0.016, -7.106], [2.52, 2.519, -7.092], [5.037, 5.016, -7.079], [5.038, 2.515, -7.07], [2.518, 6.297, -6.255], [2.518, 1.244, -6.245], [2.518, 3.79, -6.23], [-0.001, 6.297, -6.22], [0.001, 1.252, -6.21], [5.036, 3.776, -6.196], [3.773, 6.297, -5.344], [1.262, 6.298, -5.346], [3.772, 1.251, -5.339], [1.264, 1.252, -5.339], [1.264, 3.78, -5.329], [3.773, 3.779, -5.329], [3.773, 7.552, -4.449], [1.263, 7.55, -4.45], [3.773, 5.038, -4.448], [1.262, 5.039, -4.448], [1.266, 2.516, -4.447], [3.77, 2.515, -4.448], [2.518, 0.0, -3.561], [2.518, 2.518, -3.561], [2.518, 5.036, -3.561], [0.0, 0.0, -3.561], [0.0, 2.518, -3.561], [0.0, 5.036, -3.561], [2.518, 1.259, -2.67], [2.518, 3.777, -2.67], [2.518, 6.294, -2.67], [0.0, 1.259, -2.67], [0.0, 3.777, -2.67], [5.036, 6.294, -2.67], [3.777, 6.294, -1.78], [3.777, 1.259, -1.78], [3.777, 3.777, -1.78], [1.259, 6.294, -1.78], [1.259, 1.259, -1.78], [1.259, 3.777, -1.78], [3.777, 7.553, -0.89], [3.777, 2.518, -0.89], [3.777, 5.036, -0.89], [1.259, 7.553, -0.89], [1.259, 2.518, -0.89], [1.259, 5.036, -0.89], [0.0, 5.036, 0.0], [0.0, 0.0, 0.0], [0.0, 2.518, 0.0], [2.518, 5.036, 0.0], [2.518, 0.0, 0.0], [2.518, 2.518, 0.0], [0.0, 6.294, 0.89], [0.0, 1.259, 0.89], [0.0, 3.777, 0.89], [2.518, 6.294, 0.89], [2.518, 1.259, 0.89], [2.518, 3.777, 0.89], [1.259, 3.777, 1.78], [1.259, 6.294, 1.78], [1.259, 1.259, 1.78], [3.777, 3.777, 1.78], [3.777, 6.294, 1.78], [3.777, 1.259, 1.78], [1.259, 5.036, 2.67], [1.259, 7.553, 2.67], [1.259, 2.518, 2.67], [3.777, 5.036, 2.67], [3.777, 7.553, 2.67], [3.777, 2.518, 2.67], [2.518, 2.518, 3.561], [2.518, 5.036, 3.561], [2.518, 0.0, 3.561], [5.036, 2.518, 3.561], [5.036, 5.036, 3.561], [5.036, 0.0, 3.561], [5.032, 1.256, 4.442], [2.52, 1.256, 4.442], [5.032, 3.784, 4.45], [2.52, 3.783, 4.449], [5.033, 6.29, 4.456], [2.519, 6.291, 4.456], [1.258, 1.259, 5.31], [1.258, 3.781, 5.323], [1.258, 6.292, 5.333], [3.776, 1.246, 5.341], [3.776, 3.79, 5.353], [3.776, 6.292, 5.365], [1.259, 2.52, 6.185], [1.258, 0.02, 6.191], [3.776, 2.517, 6.203], [1.258, 5.018, 6.218], [3.775, 7.526, 6.267], [3.775, 5.058, 6.291], [0.011, 2.516, 7.084], [2.507, 2.516, 7.085], [2.473, 7.545, 7.125], [0.043, 7.547, 7.124], [0.046, 5.048, 7.18], [2.47, 5.046, 7.179], [0.033, 1.269, 7.923], [2.482, 1.268, 7.922], [0.028, 3.756, 7.957], [2.483, 3.756, 7.958], [0.417, 6.32, 8.044], [2.1, 6.317, 8.046], [3.781, 1.315, 8.718], [1.262, 1.309, 8.782], [4.969, 3.644, 9.19], [2.571, 3.642, 9.192], [0.016, 6.384, 9.335], [2.502, 6.379, 9.336], [3.774, 0.193, 10.877], [1.253, 4.832, 10.909], [3.751, 5.391, 14.947], [1.229, 1.603, 14.739], [1.236, 5.309, 18.424], [3.755, 1.534, 18.291], [3.765, 5.214, 21.971], [1.239, 1.413, 21.771]]}, "structure_relaxed_in_r2scan": {"lattice_angstrom": [[5.035, 0.0, 0.0], [0.0, 7.553, 0.0], [1.259, 3.734, 38.047]], "species": ["Ba", "Ba", "O", "O", "O", "O", "O", "O", "C", "C", "C", "C", "C", "C", "C", "C", "C", "C", "C", "C", "C", "C", "C", "C", "C", "C", "C", "C", "C", "C", "C", "C", "C", "C", "C", "C", "C", "C", "C", "C", "C", "C", "C", "C", "C", "C", "C", "C", "C", "C", "C", "C", "C", "C", "C", "C", "C", "C", "C", "C", "C", "C", "C", "C", "C", "C", "C", "C", "C", "C", "C", "C", "C", "C", "C", "C", "C", "C", "C", "C", "C", "C", "C", "C", "C", "C", "C", "C", "C", "C", "C", "C", "C", "C", "C", "C", "C", "C", "C", "C", "C", "C", "C", "C", "C", "C", "C", "C", "C", "C", "C", "C", "C", "C", "C", "C", "C", "C", "C", "C", "C", "C", "C", "C", "C", "C", "C", "C", "O", "O", "O", "O", "O", "O", "Ba", "Ba", "Ba", "Ba", "Ba", "Ba", "Ba", "Ba"], "cartesian_positions_angstrom": [[5.031, 0.239, -11.798], [2.512, 4.866, -11.786], [3.791, 6.21, -10.218], [1.237, 6.21, -10.216], [3.748, 1.399, -10.105], [1.28, 1.399, -10.106], [-0.004, 3.749, -9.678], [2.514, 3.75, -9.614], [4.179, 6.277, -8.932], [0.852, 6.278, -8.929], [3.803, 1.29, -8.865], [1.231, 1.292, -8.865], [3.805, 3.78, -8.82], [1.224, 3.777, -8.819], [3.819, 7.549, -8.075], [1.216, 7.551, -8.076], [1.216, 5.048, -8.014], [3.818, 5.05, -8.013], [1.252, 2.527, -7.986], [3.782, 2.527, -7.989], [2.517, 7.529, -7.19], [2.516, 5.064, -7.157], [0.0, 0.022, -7.113], [2.518, 2.527, -7.103], [5.035, 5.018, -7.076], [5.033, 2.523, -7.085], [2.519, 6.303, -6.259], [2.518, 1.248, -6.253], [2.516, 3.792, -6.233], [-0.0, 6.306, -6.223], [0.001, 1.26, -6.217], [5.036, 3.775, -6.199], [3.772, 6.297, -5.347], [1.264, 6.298, -5.349], [3.772, 1.252, -5.343], [1.264, 1.251, -5.342], [1.263, 3.782, -5.331], [3.772, 3.781, -5.333], [3.773, 7.552, -4.452], [1.262, 7.551, -4.451], [3.774, 5.039, -4.45], [1.261, 5.041, -4.449], [1.265, 2.516, -4.451], [3.77, 2.516, -4.451], [2.518, 0.0, -3.561], [2.518, 2.518, -3.561], [2.518, 5.036, -3.561], [0.0, 0.0, -3.561], [0.0, 2.518, -3.561], [0.0, 5.036, -3.561], [2.518, 1.259, -2.67], [2.518, 3.777, -2.67], [2.518, 6.294, -2.67], [0.0, 1.259, -2.67], [0.0, 3.777, -2.67], [5.036, 6.294, -2.67], [3.777, 6.294, -1.78], [3.777, 1.259, -1.78], [3.777, 3.777, -1.78], [1.259, 6.294, -1.78], [1.259, 1.259, -1.78], [1.259, 3.777, -1.78], [3.777, 7.553, -0.89], [3.777, 2.518, -0.89], [3.777, 5.036, -0.89], [1.259, 7.553, -0.89], [1.259, 2.518, -0.89], [1.259, 5.036, -0.89], [0.0, 5.036, 0.0], [0.0, 0.0, 0.0], [0.0, 2.518, 0.0], [2.518, 5.036, 0.0], [2.518, 0.0, 0.0], [2.518, 2.518, 0.0], [0.0, 6.294, 0.89], [0.0, 1.259, 0.89], [0.0, 3.777, 0.89], [2.518, 6.294, 0.89], [2.518, 1.259, 0.89], [2.518, 3.777, 0.89], [1.259, 3.777, 1.78], [1.259, 6.294, 1.78], [1.259, 1.259, 1.78], [3.777, 3.777, 1.78], [3.777, 6.294, 1.78], [3.777, 1.259, 1.78], [1.259, 5.036, 2.67], [1.259, 7.553, 2.67], [1.259, 2.518, 2.67], [3.777, 5.036, 2.67], [3.777, 7.553, 2.67], [3.777, 2.518, 2.67], [2.518, 2.518, 3.561], [2.518, 5.036, 3.561], [2.518, 0.0, 3.561], [5.036, 2.518, 3.561], [5.036, 5.036, 3.561], [5.036, 0.0, 3.561], [5.034, 1.256, 4.443], [2.52, 1.256, 4.443], [5.032, 3.782, 4.453], [2.521, 3.782, 4.453], [5.033, 6.292, 4.456], [2.521, 6.292, 4.456], [1.259, 1.264, 5.311], [1.259, 3.781, 5.328], [1.259, 6.289, 5.334], [3.776, 1.25, 5.341], [3.777, 3.793, 5.362], [3.777, 6.292, 5.366], [1.258, 2.519, 6.192], [1.259, 0.022, 6.189], [3.777, 2.514, 6.211], [1.26, 5.018, 6.221], [3.777, 7.53, 6.264], [3.777, 5.067, 6.299], [0.007, 2.523, 7.095], [2.511, 2.522, 7.094], [2.478, 7.552, 7.124], [0.04, 7.551, 7.125], [0.044, 5.052, 7.183], [2.475, 5.052, 7.184], [0.029, 1.27, 7.925], [2.488, 1.271, 7.925], [0.026, 3.759, 7.974], [2.491, 3.758, 7.973], [0.405, 6.322, 8.04], [2.112, 6.323, 8.04], [3.775, 1.305, 8.721], [1.258, 1.295, 8.781], [5.01, 3.653, 9.215], [2.539, 3.651, 9.214], [0.018, 6.388, 9.325], [2.498, 6.389, 9.325], [3.776, 0.186, 10.88], [1.258, 4.81, 10.92], [3.77, 5.149, 15.229], [1.251, 1.308, 14.913], [1.264, 5.284, 18.713], [3.773, 1.488, 18.384], [3.782, 5.173, 22.23], [1.26, 1.421, 21.857]]}}], "run_times": ["structure search with the learned potential PET-MAD, 2 runs (102 to 142 atoms): 741 to 1,076 s each on 16 vCPUs (AMD EPYC).", "r²SCAN relaxation in our DFT code (142 atoms): 188 s on 16 vCPUs (AMD EPYC).", "r²SCAN single point in our DFT code (142 atoms): 223 s on 16 vCPUs (AMD EPYC)."]}